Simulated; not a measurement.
{"formula": "CrSi2", "space_group": "P6_222", "property": "point defect", "of": {"defect": "Ge on Si's site"}, "method": {"name": "r²SCAN supercell at one k-point, searched from several starting structures in PBEsol, corrected for its size, and set against HSE06's band edges", "program": "VASP 6.6.1, with our DFT code for the band edges and the permittivity, and pydefect 0.10.1 for the correction", "known_error": "This sort of defect wasn't checked systematically, but donors' levels deeper than 0.1 eV were 0.4 eV from measured ones on average, and anion vacancies' 0.6 eV; formation energies were 0.5 eV off for Schottky and Frenkel pairs, nearly all in halides, and a like calculation of neutral oxygen vacancies was 0.8 eV off."}, "notes": ["Charges from +2 to −2 were calculated, in a supercell of 72 atoms whose images lie 9.9 Å apart. There, at one mean-value k-point, away from Γ, VASP relaxed twelve defect structures with PBEsol, and then, with r²SCAN, the best at each charge that the defect held. A relaxation stops, often at its first step in the second functional, once it is predicted to gain under 4 meV more in the first or 8 meV in the second, and that gain is counted. One that runs out of steps may have up to 50 meV left. The size correction (after Kumagai and Oba) uses a static permittivity of 49 to 56 by axis.", "An electron that might trap itself beside it wasn't sought. Only the nearest neighbours are listed, so longer bonds may be left out.", "The remaining notes are on the crystal's structure and ground state.", "A real form can lie above another if it is made at high pressure or temperature. DFT can also misrank two forms, as r²SCAN puts rutile above anatase, and hcp Co above bcc.", "r²SCAN puts the magnetic metals Cr, Fe and Co too low in energy beside many of their compounds, so one that has been made can seem unstable, most of all where that element is among its competing phases.", "In an intermetallic compound, boride, carbide or silicide of a transition metal, the gap in r²SCAN can be too wide as well as too narrow."], "caution": "Some of these results are doubtful; see the notes after them.", "structure": {"cell": {"a": 4.365, "c": 6.314}, "sites": [["Cr", "3c", 0.5, 0, 0], ["Si", "6i", 0.1662, 0.3324, 0]], "relaxed_in": "r²SCAN", "starting_structure": "a measured one from the Crystallography Open Database"}, "values": {"stable_charges": null, "transition_levels": null, "formation_energy_with_fermi_level_at_valence_band_top_eV": null, "formation_energy_with_fermi_level_in_mid_gap_eV": null}, "ground_state": {"method": "r²SCAN", "program": "our DFT code", "energy_above_hull_meV_per_atom": 21, "magnetic_order": "none"}, "notes_on_the_results": {"notes": ["The band edges are HSE06's, by our DFT code, 1.4 eV apart. Aligned by the mean electrostatic potential, HSE06's valence-band top lies 0.40 eV below r²SCAN's, and its conduction-band bottom 0.38 eV above r²SCAN's, whose gap is 0.60 eV with the supercell's settings. Unless it is said below, a deep level stays put while those edges move, so its depth changes by that edge's shift.", "The defect's levels aren't settled, since not every starting structure settled in the search for a distortion that traps a hole there.", "What follows is what came out all the same, and none of it is settled. The states that are counted give no level in the gap.", "At a charge of 0, it has 5 Cr at 2.47 to 2.55 Å and 5 Si at 2.48 to 2.56 Å, where Si had 5 Cr at 2.45 to 2.52 Å and 5 Si at 2.45 to 2.52 Å.", "Formation energy, not settled: 0.71 eV with the Fermi level in mid-gap (0.71 eV at the valence-band top and 0.71 eV at the conduction-band bottom), under the conditions of growth that favour the defect most, with chemical potentials, counted from the elements at 0 K, of 0.00 eV for Ge and −0.28 eV for Si, in equilibrium with elemental Ge and solid Cr₅Si₃ (structure by analogy).", "Not every starting structure settled in the search for a distortion that traps a hole at a charge of 0, so a lower state at a charge of +1 may have been missed.", "The remaining notes are on the crystal's structure and ground state.", "The crystal lies 21 meV per atom above another structure of this formula, one from the Materials Project in space group I4/mmm."]}, "run_times": {"this_property": ["Our DFT code, r²SCAN single point (9 atoms, 108 k-points): 5 s on 4 vCPUs (AMD EPYC).", "Our DFT code, HSE06 single point with band energies (9 atoms, 180 k-points, bands at 2 k-points): 39 s on 16 vCPUs (AMD EPYC).", "Our DFT code, r²SCAN single point with band energies (9 atoms, 245 k-points, bands at 4 k-points): 5 s on 4 vCPUs (AMD EPYC).", "Our DFT code, r²SCAN DFPT Γ-point phonons, permittivity and Born charges with their ground state (9 atoms, 486 k-points, 486-point k-mesh for the density and further k-points of its own for the field's response): 30 s on 16 vCPUs (AMD EPYC).", "pydefect, finite-size charge corrections, 11 runs: 2 to 3 s each on 4 vCPUs (AMD EPYC), summing to 24 s.", "Its runs, timed or not, include those on the perfect crystal, and any on an element, but not those behind its hull of competing phases."]}}